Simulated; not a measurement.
{"formula": "SrCu6P2", "space_group": "P4/mmm", "property": "Bader charges", "method": {"name": "r²SCAN, with Bader's analysis of the density", "program": "our DFT code", "known_error": "In our tests on over 100 crystals, our DFT code's and VASP's mean charges of an element differed by 0.01 e in the median, and by about 0.3 e at most, in perchlorates, where our DFT code's match a calculation with all the electrons."}, "notes": ["Sites are numbered by element in the order of the structure's list, and are given only where an element's atoms differ by 0.05 e or more.", "A Bader charge is not an oxidation state: in a salt it's usually smaller, and in an alloy it also counts how the atoms share the space.", "Our own script averages the atoms' charges, and gives any maximum of the density on a bond between two like atoms of a non-metal or metalloid to those atoms.", "Electrons between the atoms, as in an electride, count as an atom's unless the density has a maximum there."], "structure": {"cell": {"a": 4.009, "c": 8.459}, "sites": [["Sr", "1a", 0, 0, 0], ["Cu", "1b", 0, 0, 0.5], ["Cu", "1d", 0.5, 0.5, 0.5], ["Cu", "4i", 0, 0.5, 0.3225], ["P", "2h", 0.5, 0.5, 0.1939]], "relaxed_in": "r²SCAN", "starting_structure": "a calculated one, made by putting other elements into a structure from the Materials Project or the Crystallography Open Database and relaxing it with the learned potential PET-OMat"}, "values": {"mean_charges_e": {"Sr": 1.46, "Cu": 0.07, "P": -0.95}, "charges_of_unlike_sites_e": {"Cu1": -0.06, "Cu2": 0.11, "Cu3": 0.1}, "mean_basin_volumes_Å3": {"Sr": 18.5, "Cu": 12.4, "P": 21.7}}, "ground_state": {"method": "r²SCAN", "program": "our DFT code", "energy_above_hull_meV_per_atom": 8, "magnetic_order": "none"}, "run_times": {"this_property": ["Our DFT code, r²SCAN single point with Bader charges (9 atoms, 576 k-points): 15 s on 4 vCPUs (AMD EPYC)."]}}